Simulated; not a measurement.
{"formula": "Rb2LiCrCl6", "space_group": "P-3m1", "property": "magnetocrystalline anisotropy and orbital moments", "method": {"name": "r²SCAN with spin–orbit coupling, in the projected form, by second variation", "program": "dft", "known_error": "On insulators with first-row d³ or high-spin d⁵ ions in our tests, it missed the measured anisotropy by up to 0.35 meV per magnetic atom. On eight of those in the DFT code, second variation missed by up to 0.13 meV, which was half of that crystal's measured value, and gave the wrong sign for one with a tiny anisotropy. r²SCAN has no unique form for spins that can tilt. On 60 random magnets with small cells, in the DFT code but with older PAW data and coarser k-meshes, the spin–orbit part in its multicollinear form, which we trust less, differed from the projected form's by a median of 21%, and had the other sign for 6. In the projected form, second variation came within 10% of self-consistent runs for 56 of the 58 of those that had both."}, "notes": ["These values belong to the calculated collinear order, which may well not be the real one, and another order would have others.", "Spin–orbit coupling is added to the collinear state by second variation. In r²SCAN the spin moments within atomic spheres are Cr ±2.69 μB. This calculation leaves out the U, so its moments and gap differ from the ground state's. Without spin–orbit coupling, and on a rough k-mesh, the gap is about 2.9 eV.", "The anisotropy is for 0 K, and includes the dipolar energy. We haven't tested the orbital moments against measurements.", "The remaining notes are on the crystal's structure and ground state.", "In our tests on five chlorides and bromides, the gap in r²SCAN with a U was up to 1.5 eV too narrow.", "r²SCAN+U+rVV10 can choose the wrong magnetic order, or give one to a crystal that really has none."], "structure": {"cell": {"a": 6.897, "c": 5.929}, "sites": [["Rb", "2d", "1/3", "2/3", 0.2567], ["Li", "1a", 0, 0, 0], ["Cr", "1b", 0, 0, 0.5], ["Cl", "6i", 0.1602, 0.8398, 0.7326]], "relaxed_in": "r²SCAN+U+rVV10 (U = 1 eV on Cr)", "starting_structure": "a calculated one, made by putting other elements into a structure from the Materials Project or the Crystallography Open Database and relaxing it with the learned potential PET-OMat"}, "values": {"anisotropy_constant_MJ_per_m3": 0.003, "anisotropy_energy_meV_per_magnetic_atom": 0.0046, "easy_axis": "[110]", "hard_axis": "c", "direction_is_clear_of_the_known_error": false, "orbital_moments_μB": {"spins along [110]": {"Cr": -0.016}, "spins along [1 −1 0]": {"Cr": -0.016}}}, "ground_state": {"method": "r²SCAN+U+rVV10", "program": "dft", "energy_above_hull_meV_per_atom": 0, "magnetic_order": "antiferromagnetic"}, "notes_on_the_results": {"notes": ["In the calculated order, spins are opposed in all of the Cr–Cr pairs at 5.93 Å and in 2/3 at 6.90 Å. The real crystal's pattern can be another.", "The easiest direction comes out as [110]. Spins along [1 −1 0] cost 0.0046 meV per magnetic atom more, and along c, the hardest, 0.0128. The barrier between the first two is K = 0.0030 MJ/m³. K is less than semilocal functionals usually miss by in an insulator, so which direction is easier isn't settled. The order has less symmetry than the crystal, and this is for the domain whose spins are reversed by the shortest step along a and kept by that along [110].", "In meV per magnetic atom, the energy along [1 −1 0] less that along [110] is made of −0.0001 from spin–orbit coupling in second variation and +0.0047 from the dipolar fields between the atoms (without a sample's shape). Half the change in each element's spin–orbit energy is Rb +0.0000, Li +0.0000, Cr −0.0002, Cl +0.0002. That splits what two elements cause together equally between them, and would add up to the first part if second order were exact.", "Orbital moments are means over a site's atoms, projected on orthogonalised (Löwdin) atomic orbitals, in second variation, and positive where parallel to the atom's spin.", "The dipolar part is summed over the spin density of the run without spin–orbit coupling. It leaves out each atom's field on itself, taking an atom to be all the points that lie nearest to it.", "In its projected form, r²SCAN sees the spin density only along the direction that is being tested, so a tilt of the spins away from that direction has no exchange field.", "The finest k-mesh has 192 points, with a smearing of 0.05 eV. The directions are compared by their free energies at that smearing. The PAW data and the cutoff, of 528 eV, are the defaults of the DFT code."]}, "run_times": {"this_property": ["r²SCAN single point (20 atoms, 24 k-points, spin-polarised): 34 s on 4 vCPUs (Intel Xeon).", "NumPy and SciPy, dipolar sum over the spin density: 24 s on 4 vCPUs (Intel Xeon).", "r²SCAN single point with force-theorem magnetic anisotropy, continued from the converged state, 2 runs (20 atoms, 24 k-points, spin-polarised): 2.0 min and 5.6 min (192-point k-mesh for the non-self-consistent bands) on 4 vCPUs (Intel Xeon).", "Together these used 34 vCPU-minutes."]}}